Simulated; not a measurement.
{"formula": "C6H16N2O6", "space_group": "P2_1", "property": "spin–orbit splittings at the band edges", "method": {"name": "r²SCAN with spin–orbit coupling", "program": "dft", "known_error": "In our tests on 11 semiconductors with no atom heavier than tellurium, r²SCAN's split-off energies were typically 5% under the measured ones (in Carrier and Wei, arXiv:cond-mat/0403409), while its gaps are usually too narrow, and its spin splittings have had only one test against measurement (Sakano et al., arXiv:1205.3005)."}, "notes": ["The bands, and so the gap, were made self-consistent with spin–orbit coupling, with no atom moved.", "Coordinates of k are in the reciprocal axes of the conventional cell.", "The remaining notes are on the crystal's structure and ground state.", "In a crystal of molecules, the gap in r²SCAN+rVV10 was typically 35 to 45% narrower than by G₀W₀ in our tests."], "values": {"r²SCAN_gap_without_the_coupling_eV": 4.19, "r²SCAN_gap_with_the_coupling_eV": 4.19, "valence_top_at": "Γ", "conduction_bottom_at": "zone-boundary point k = (0.5, 0, 0)", "valence_spin_splitting_meV": 0, "valence_spin_splitting_coefficient_α_eV_Å": "under 0.05", "conduction_spin_splitting_meV": 0, "conduction_spin_splitting_coefficient_α_eV_Å": "under 0.05"}, "structure": {"cell": {"a": 5.578, "b": 12.987, "c": 6.822, "beta": 103.89}, "sites": [["C", "2a", 0.111, 0, 0.2713], ["C", "2a", 0.112, 0.5512, 0.6834], ["C", "2a", 0.1039, 0.321, 0.2721], ["C", "2a", 0.2961, 0.7195, 0.2569], ["C", "2a", 0.2814, 0.2565, 0.1741], ["C", "2a", 0.3281, 0.8354, 0.2774], ["H", "2a", 0.0194, 0.8603, 0.3882], ["H", "2a", 0.0375, 0.3619, 0.865], ["H", "2a", 0.0646, 0.6318, 0.6456], ["H", "2a", 0.1395, 0.025, 0.1261], ["H", "2a", 0.1554, 0.5146, 0.5503], ["H", "2a", 0.1879, 0.6976, 0.1075], ["H", "2a", 0.2085, 0.6893, 0.3715], ["H", "2a", 0.2746, 0.019, 0.389], ["H", "2a", 0.29, 0.9333, 0.7764], ["H", "2a", 0.4068, 0.8664, 0.1582], ["H", "2a", 0.348, 0.1972, 0.5751], ["H", "2a", 0.3754, 0.2017, 0.8264], ["H", "2a", 0.4489, 0.8548, 0.4238], ["H", "2a", 0.4342, 0.5981, 0.8258], ["H", "2a", 0.441, 0.4616, 0.1114], ["H", "2a", 0.4594, 0.0929, 0.7211], ["O", "2a", 0.0277, 0.8873, 0.8352], ["O", "2a", 0.1067, 0.2984, 0.4522], ["O", "2a", 0.2651, 0.2726, 0.9892], ["O", "2a", 0.318, 0.5456, 0.8529], ["O", "2a", 0.4196, 0.1927, 0.2831], ["O", "2a", 0.4475, 0.9609, 0.7552], ["N", "2a", 0.0882, 0.8863, 0.2659], ["N", "2a", 0.4555, 0.1732, 0.7132]], "relaxed_in": "r²SCAN+rVV10", "starting_structure": "a measured one from the Crystallography Open Database"}, "ground_state": {"method": "r²SCAN+rVV10", "program": "dft", "energy_above_hull_meV_per_atom": 116, "magnetic_order": "none"}, "notes_on_the_results": {"notes": ["Without the coupling, neither edge is a threefold level that lies clear of the other bands, so no split-off energy is given.", "Spins at the valence edge: the band's two branches lie within 1 meV of each other. Near Γ they have no splitting that is linear in k, or one with a coefficient under 0.05 eV Å. The fit gives about 0.007, which is too small to be resolved here.", "Spins at the conduction edge: the band's two branches lie within 1 meV of each other. Near the zone-boundary point k = (0.5, 0, 0) they have no splitting that is linear in k, or one with a coefficient under 0.05 eV Å."]}, "run_times": {"this_property": ["r²SCAN single point, 2 runs (60 atoms): 10 s (24 k-points) and 20 s (80 k-points) on 16 vCPUs (AMD EPYC).", "r²SCAN single point with band energies, 2 runs (60 atoms, 24 k-points): 10 s (bands at 21 k-points) and 28 s (bands at 81 k-points) on 16 vCPUs (AMD EPYC).", "r²SCAN+SOC single point with band energies (60 atoms, 24 k-points, with a search for the band edges over many further k-points): 1.7 min on 16 vCPUs (AMD EPYC).", "Together these used 45 vCPU-minutes."]}}